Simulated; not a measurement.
{"formula": "Ca2Cu(SeO2Cl)2(SeO3)2", "space_group": "P-1", "property": "altermagnetism and spin splitting", "method": {"name": "r²SCAN+U (U = 3 eV on Cu)", "program": "dft", "known_error": "Its classing of a given order agreed with a second analysis for all 137 antiferromagnets in our tests, so it is as sure as the calculated order and structure."}, "notes": ["In the calculated order, spins are opposed in all of the Cu–Cu pairs at 5.30 Å and in none at 7.31 Å. The real crystal's pattern can be another.", "The remaining notes are on the crystal's structure and ground state.", "In our tests on ten oxides and oxychlorides of divalent Cu, the gap in r²SCAN with a U missed measured ones by 0.4 eV on average, and was from 1.0 too narrow to 0.4 too wide.", "r²SCAN+U can choose the wrong magnetic order, or give one to a crystal that really has none."], "caution": "The crystal's structure or ground state is in some doubt; see the notes after the results.", "values": {"is_altermagnet": false, "largest_spin_moment_within_a_sphere_μB": 0.71}, "structure": {"cell": {"a": 5.302, "b": 7.308, "c": 9.01, "alpha": 67.31, "beta": 77.95, "gamma": 79.47}, "sites": [["Ca", "2i", 0.1906, 0.0919, 0.5951], ["Cu", "1a", 0, 0, 0], ["Se", "2i", 0.2665, 0.5368, 0.6617], ["Se", "2i", 0.4084, 0.1326, 0.1462], ["Cl", "2i", 0.1043, 0.5794, 0.1443], ["O", "2i", 0.1413, 0.0103, 0.1825], ["O", "2i", 0.147, 0.7701, 0.5662], ["O", "2i", 0.2596, 0.416, 0.5419], ["O", "2i", 0.3358, 0.0525, 0.8565], ["O", "2i", 0.4208, 0.1237, 0.3343]], "relaxed_in": "r²SCAN+U (U = 3 eV on Cu)", "starting_structure": "a calculated one from the Open Quantum Materials Database"}, "ground_state": {"method": "r²SCAN+U", "program": "dft", "energy_above_hull_meV_per_atom": 9, "magnetic_order": "antiferromagnetic"}, "notes_on_the_results": {"notes": ["It isn't an altermagnet, since a translation takes one spin's atoms to the other's, which makes the two spins' bands the same at every k-point. None of the orders that were searched is one.", "The remaining notes are on the crystal's structure and ground state.", "The crystal's relaxation moved far from the starting structure."]}}